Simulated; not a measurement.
{"formula": "GaAlN2", "space_group": "I-42d", "property": "point defect", "of": {"defect": "Si on Al's site"}, "method": {"name": "r²SCAN supercell at one k-point, searched from several starting structures in PBEsol, corrected for its size, and set against HSE06's band edges", "program": "VASP 6.6.1, with our DFT code for the band edges and the permittivity, and pydefect 0.10.1 for the correction", "known_error": "Twenty donors' levels were 0.15 eV from measured ones on average, but the seven deeper than 0.1 eV were 0.4 off and the worst 1.4; formation energies were 0.5 eV off for Schottky and Frenkel pairs, nearly all in halides, and a like calculation of neutral oxygen vacancies was 0.8 eV off."}, "notes": ["Charges from +1 to −1 were calculated, in a supercell of 80 atoms whose images lie 9.9 Å apart. There, at one mean-value k-point, away from Γ, VASP relaxed seven defect structures with PBEsol, and then, with r²SCAN, the best at each charge that the defect held. A relaxation stops, often at its first step in the second functional, once it is predicted to gain under 4 meV more in the first or 8 meV in the second, and that gain is counted. One that runs out of steps may have up to 50 meV left. The size correction (after Kumagai and Oba) uses a static permittivity of 8.9.", "The remaining notes are on the crystal's structure and ground state.", "The gap in r²SCAN is typically 20 to 30% too narrow, by our tests."], "caution": "Some of these results are doubtful; see the notes after them.", "values": {"host_band_gap_eV": 4.23, "stable_charges": [1, 0], "transition_levels": [{"charges": "+1/0", "above_valence_band_eV": 4.18, "below_conduction_band_eV": 0.05, "kind": "shallow donor"}], "formation_energy_with_fermi_level_at_valence_band_top_eV": {"+1": -2.65, "0": 1.53}, "formation_energy_with_fermi_level_in_mid_gap_eV": -0.53, "growth_for_these_energies": {"favours_the_defect": "most", "chemical_potentials_from_elements_at_0_K_eV": {"Si": -1.25, "Al": -1.96}, "in_equilibrium_with": ["the phases into which the crystal would decompose, in its place", "elemental Ga", "solid GaN from the Materials Project", "solid Si₃N₄ from the Materials Project"]}}, "structure": {"cell": {"a": 4.432, "c": 8.871}, "sites": [["Ga", "4a", 0, 0, 0], ["Al", "4b", 0, 0, 0.5], ["N", "8d", 0.2626, 0.25, 0.125]], "relaxed_in": "r²SCAN", "starting_structure": "a calculated one from the Alexandria database"}, "ground_state": {"method": "r²SCAN", "program": "our DFT code", "energy_above_hull_meV_per_atom": 14, "magnetic_order": "none"}, "notes_on_the_results": {"notes": ["Aligned by the mean electrostatic potential, HSE06's valence-band top lies 0.62 eV below r²SCAN's, and its conduction-band bottom 0.17 eV above r²SCAN's, whose gap is 3.43 eV with the supercell's settings. Unless it is said below, a deep level stays put while those edges move, so its depth changes by that edge's shift.", "The level (+1/0) is shallow: no deeper state of its electron was found by a search that began in PBEsol, and a hydrogen-like model with a calculated band mass of 0.26 free-electron masses binds it by roughly 0.046 eV.", "At a charge of +1, it has 4 N at 1.78 Å, where Al had 4 N at 1.89 Å.", "These energies put the crystal 14 meV per atom above its competing phases of other formulas, which is within the functional's error, so it is taken as level with them, which narrows the chemical potentials' range or fixes them.", "At a charge of −1 the extra electrons spread widely from each of the search's usual starting structures that settled in PBEsol, whose conduction band lies too low. So two distorted starting structures were relaxed again at a k-point where that band lies 1.01 eV higher. The lowest structure that kept those electrons localised was relaxed in r²SCAN at the usual k-point, and kept them there too.", "With the Fermi level at the valence-band top, the formation energy is 7.12 eV at a charge of −1. By these runs that charge is never stable, and in a larger cell the defect may not keep it.", "N₂ is taken as no richer than at 1000 K and 1 bar, and all else is at 0 K. With the Fermi level less than 2.65 eV above the valence-band top its energy is below zero, so it would form until it had pushed the Fermi level back.", "Only the nearest neighbours are listed, so longer bonds may be left out. HSE06 often makes so wide a gap too narrow, by a few tenths of an eV or, in the widest, by over 2 eV, so levels may lie further from one edge or both than is given, and one just inside the true gap may be missed. The edges' error also passes into the formation energies of charged states, and of those with a shallow or localised carrier.", "The remaining notes are on the crystal's structure and ground state.", "Another structure of this formula, one from the Materials Project in space group P3m1, lies 6 meV per atom below the crystal."]}, "run_times": {"this_property": ["Our DFT code, r²SCAN single point (8 atoms, 5×5×5 k-mesh): 5 s on 4 vCPUs (AMD EPYC).", "Our DFT code, HSE06 single point with band energies (8 atoms, 75 k-points, bands at 1 k-point): 14 s on 16 vCPUs (AMD EPYC).", "Our DFT code, r²SCAN single point with band energies (8 atoms, 245 k-points, bands at 4 k-points): 5 s on 4 vCPUs (AMD EPYC).", "Our DFT code, r²SCAN DFPT Γ-point phonons, permittivity and Born charges with their ground state (8 atoms, 5×5×5 k-mesh, further k-points of its own for the field's response): 22 s on 4 vCPUs (AMD EPYC).", "pydefect, finite-size charge corrections, 7 runs: 2 to 3 s each on 4 vCPUs, summing to 17 s.", "Its runs, timed or not, include those on the perfect crystal, and any on an element, but not those behind its hull of competing phases."]}}